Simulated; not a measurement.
{"formula": "Rb2Li2SiO4", "space_group": "P-1", "property": "electronic permittivity and Born charges", "method": {"name": "HSE06 perturbation theory, with the ions held, on the structure from r²SCAN", "program": "dft", "known_error": "In our tests of HSE06 on 19 crystals without moments, the electronic permittivity was typically 2% from the measured one, and at worst 35% too low."}, "notes": ["The indices and the reflectance, at normal incidence, hold well below the gap and above the vibrations, and the polarisability is by Clausius and Mossotti's relation. A single permittivity is a mean over directions, and the single index and the reflectance follow from the mean electronic permittivity. The principal indices are listed lowest first, and the birefringence is their spread.", "Tensors have x along a and y in the plane of a and b, and a Born tensor is that of the atom at its site's listed position, with a row for each direction of the field. An element's sites are numbered in the structure's order.", "The structure's stability wasn't tested in HSE06.", "The remaining notes are on the crystal's structure and ground state.", "The gap in r²SCAN is typically 20 to 30% too narrow, by our tests."], "structure": {"cell": {"a": 5.458, "b": 5.634, "c": 8.672, "alpha": 83.65, "beta": 74.92, "gamma": 85.94}, "sites": [["Rb", "2i", 0.025, 0.1521, 0.2651], ["Rb", "2i", 0.2911, 0.7256, 0.0205], ["Li", "2i", 0.1971, 0.593, 0.4197], ["Li", "2i", 0.4287, 0.1857, 0.4387], ["Si", "2i", 0.3535, 0.3137, 0.72], ["O", "2i", 0.1398, 0.3581, 0.6128], ["O", "2i", 0.2298, 0.2057, 0.9023], ["O", "2i", 0.4196, 0.8663, 0.3807], ["O", "2i", 0.4994, 0.5598, 0.7191]], "relaxed_in": "r²SCAN", "starting_structure": "a calculated one from the Materials Project"}, "values": {"electronic_permittivity": 2.56, "refractive_index": 1.6, "principal_refractive_indices": [1.588, 1.606, 1.608], "birefringence": 0.02, "reflectance_below_the_gap": 0.053, "electronic_polarisability_Å3_per_formula_unit": 10.4, "electronic_permittivity_tensor": [[2.58, -0.01, 0.01], [-0.01, 2.54, 0.03], [0.01, 0.03, 2.56]], "born_charges_e": [{"site": "Rb1", "mean": 1.27, "tensor": [[1.28, 0, 0], [-0.01, 1.33, 0.01], [-0.01, 0.02, 1.19]]}, {"site": "Rb2", "mean": 1.21, "tensor": [[1.27, -0.07, 0], [-0.07, 1.17, 0.02], [0, 0, 1.2]]}, {"site": "Li1", "mean": 0.98, "tensor": [[1.16, -0.03, -0.03], [0, 0.84, -0.1], [-0.03, -0.11, 0.96]]}, {"site": "Li2", "mean": 0.97, "tensor": [[0.79, -0.01, 0], [0.01, 1.07, 0.02], [0.03, 0.08, 1.05]]}, {"site": "Si", "mean": 2.7, "tensor": [[2.7, 0.06, -0.04], [0.09, 2.55, -0.02], [0, 0, 2.84]]}, {"site": "O1", "mean": -1.8, "tensor": [[-2.15, 0.13, -0.37], [0.13, -1.47, 0.11], [-0.34, 0.08, -1.77]]}, {"site": "O2", "mean": -1.79, "tensor": [[-1.63, -0.08, 0.16], [-0.08, -1.56, 0.22], [0.14, 0.25, -2.18]]}, {"site": "O3", "mean": -1.77, "tensor": [[-1.73, 0.3, 0.21], [0.29, -1.91, -0.31], [0.18, -0.31, -1.66]]}, {"site": "O4", "mean": -1.77, "tensor": [[-1.68, -0.31, 0.06], [-0.36, -2.03, 0.04], [0.03, -0.01, -1.62]]}]}, "ground_state": {"method": "r²SCAN", "program": "dft", "energy_above_hull_meV_per_atom": 0, "magnetic_order": "none"}, "run_times": {"this_property": ["HSE06 single point (18 atoms, 12 k-points): 12 s on 16 vCPUs (Intel Xeon).", "HSE06 DFPT permittivity and Born charges with their ground state (18 atoms, 12 k-points, further k-points of its own for the field's response): 66 s on 16 vCPUs (Intel Xeon).", "Together these used 21 vCPU-minutes."]}}